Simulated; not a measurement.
{"formula": "C22H36N6NiO2S4", "space_group": "P-1", "property": "orbital make-up of the electronic states", "method": {"name": "r²SCAN+rVV10, with Löwdin's projections of the states", "program": "our DFT code", "known_error": "In our tests on 61 crystals, our DFT code and VASP agreed within 0.05 eV on a centre and 1 point on a share nine times in ten, but another choice of orbitals often changes a share by 10 to 60% of itself, and typically moves a centre by 0.1 eV, or by 0.3 for an early metal's d and 0.7 for a metal's p."}, "notes": ["Our DFT code projects the states on free atoms' orbitals, made orthogonal by Löwdin's method, and our own script averages over energy, so counts and shares are approximate.", "A shell's centre is the mean energy of the middle 80% of its filled states, over all its element's atoms, and its marks are the means around their 10% and 90% points. Its count includes its share of the bonds, so a formally empty shell has one too.", "Energies are from the valence-band top, and states are counted down to −12 eV. A shell may have gaps between its marks, so its centre is a mean and needn't be a level. Weight in a distant band can pull a mark far out, and the centre too.", "The shares of the highest filled and the lowest empty state are means over any states that are degenerate with them. Those within 0.3 eV can differ, since a flatter band nearby can outweigh that state.", "The rest of the states lies in shells that aren't named, such as most elements' outer s, or in no orbital, as between the atoms. Most metals' empty p shells aren't projected on, so their neighbours' counts and shares take in part of that weight."], "caution": "Some of these results are doubtful; see the notes after them.", "values": {"filled_shells": {"N 2p": {"electrons_per_atom": 3.1, "centre_eV": -5.97, "lower_mark_eV": -10.1, "upper_mark_eV": -2.2}, "H 1s": {"electrons_per_atom": 0.6, "centre_eV": -6.32, "lower_mark_eV": -10.1, "upper_mark_eV": -3.9}, "Ni 3d": {"electrons_per_atom": 8.7, "centre_eV": -1.54, "lower_mark_eV": -3.9, "upper_mark_eV": -0.3}, "C 2p": {"electrons_per_atom": 2.7, "centre_eV": -6.36, "lower_mark_eV": -9.5, "upper_mark_eV": -3.6}, "O 2p": {"electrons_per_atom": 4.6, "centre_eV": -4.95, "lower_mark_eV": -8.7, "upper_mark_eV": -2.4}, "S 3p": {"electrons_per_atom": 4.3, "centre_eV": -3.43, "lower_mark_eV": -6.8, "upper_mark_eV": -1.3}}, "shares_within_0.3_eV_of_the_valence_band_top_percent": {"Ni 3d": 44, "S 3p": 31, "C 2p": 13, "N 2p": 9, "H 1s": 1, "the rest": 1}, "shares_within_0.3_eV_of_the_conduction_band_bottom_percent": {"N 2p": 41, "C 2p": 38, "S 3p": 12, "Ni 3d": 3, "H 1s": 1, "the rest": 6}, "shares_of_the_highest_filled_state_percent": {"Ni 3d": 37, "S 3p": 35, "C 2p": 16, "N 2p": 9, "H 1s": 1, "the rest": 1}, "shares_of_the_lowest_empty_state_percent": {"N 2p": 46, "C 2p": 41, "S 3p": 5, "H 1s": 1, "the rest": 6}}, "structure": {"cell": {"a": 8.043, "b": 9.01, "c": 10.463, "alpha": 75.1, "beta": 64.55, "gamma": 88.66}, "sites": [["N", "2i", 0.3163, 0.6226, 0.5462], ["N", "2i", 0.4251, 0.082, 0.244], ["N", "2i", 0.4638, 0.7743, 0.0458], ["H", "2i", -0.0191, 0.229, 0.52], ["H", "2i", 0.0298, 0.2243, 0.2682], ["H", "2i", 0.0981, 0.4709, 0.5821], ["H", "2i", 0.052, 0.0427, 0.3669], ["H", "2i", 0.1019, 0.2763, 0.0454], ["H", "2i", 0.1077, 0.4919, 0.7432], ["H", "2i", 0.1581, 0.5639, 0.9648], ["H", "2i", 0.1817, 0.3515, 0.3859], ["H", "2i", 0.2147, 0.4976, 0.1142], ["H", "2i", 0.2017, 0.1666, 0.4856], ["H", "2i", 0.2634, 0.38, 0.6372], ["H", "2i", 0.2928, 0.3311, 0.8741], ["H", "2i", 0.2764, 0.7314, 0.7107], ["H", "2i", 0.4768, 0.8034, 0.5434], ["H", "2i", 0.3921, 0.5538, 0.9323], ["H", "2i", 0.4158, 0.7119, 0.1576], ["H", "2i", 0.4629, 0.7837, 0.3511], ["H", "2i", 0.4715, 0.6224, 0.6642], ["Ni", "1a", 0, 0, 0], ["C", "2i", 0.1159, 0.1619, 0.3166], ["C", "2i", 0.1203, 0.2318, 0.4337], ["C", "2i", 0.1897, 0.4833, 0.6316], ["C", "2i", 0.244, 0.3309, 0.9891], ["C", "2i", 0.2521, 0.4961, 1.001], ["C", "2i", 0.306, 0.1602, 0.1986], ["C", "2i", 0.3405, 0.8506, 0.0058], ["C", "2i", 0.3893, 0.6989, 0.6207], ["C", "2i", 0.3599, 0.2345, 0.0511], ["C", "2i", 0.3714, 0.6753, 0.402], ["C", "2i", 0.4037, 0.924, 0.853], ["O", "2i", 0.3264, 0.6102, 0.3284], ["S", "2i", 0.1195, 0.8558, 0.1306], ["S", "2i", 0.2459, 0.0187, 0.7977]], "relaxed_in": "r²SCAN+rVV10", "starting_structure": "a measured one from the Crystallography Open Database"}, "ground_state": {"method": "r²SCAN+rVV10", "program": "our DFT code", "energy_above_hull_meV_per_atom": 136, "magnetic_order": "none"}, "notes_on_the_results": {"notes": ["What a shell has below the lowest energy that is counted, as in the 2s bands of N, O and F, is left out, so its count can be short. That limit may run through a band here, so the marks and centres of N 2p and H 1s may depend on it.", "The remaining notes are on the crystal's structure and ground state.", "The crystal's relaxation moved far from the starting structure.", "Its volume ends 6% smaller than in the measured structure from which it began. The calculation leaves out thermal and zero-point expansion.", "In our tests on crystals of molecules, so narrow a gap in r²SCAN+rVV10 was typically 40 to 50% narrower than HSE06's."]}, "run_times": {"this_property": ["Our DFT code, r²SCAN+rVV10 single point with density of states (71 atoms, 36 k-points, 336-point k-mesh for the density of states): 2.2 min on 16 vCPUs (AMD EPYC)."]}}